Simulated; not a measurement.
{"film": "amorphous In–Ga–Zn oxide (In:Ga:Zn = 2:1:2)", "defect": "an oxygen vacancy", "method": "Plane-wave PAW DFT in VASP 6.6.1, with the potentials In_d, Ga_d_GW, Zn, O and H, at 450 eV, in a periodic amorphous cell of about 72 metal atoms, made self-consistent at the one k-point (¼, ¼, ¼). Each run begins with a rough one in PBEsol, which in a charged cell gives a BRMIX warning, as it starts from neutral atoms. Every run is a single point at a structure that r²SCAN relaxed in our DFT code, in a cell that a learned potential had quenched. A defect's structure is a minimum from a search about one site. It needn't be the lowest there, nor its charge the stable one. The cell has one defect for about 100 O, and a uniform background cancels any charge. Its O are matched to the perfect film's by the least movement, which also names any vacant site, and a distance from the defect is from the nearest of that site and its H. r²SCAN and LAK are meta-GGAs, and HSE06 is a screened hybrid. A shift is a core electron's binding energy, as XPS sees it, less its element's mean in the perfect cell. An initial-state shift has no hole, and is that of the depth of r²SCAN's 1s level, for the metals too. A shift with the hole comes from the cost in total energy of taking an electron from one atom's O 1s, In 3d, Ga 2p or Zn 2p shell and out of the cell, while the valence electrons relax, without spin, and the atoms and the other core electrons are held. That cost less the 1s level's depth is set against its mean over eight O, or two atoms of that metal, drawn at random from the perfect cell, and the difference is added to the initial-state shift. A defect's cell is aligned with the perfect one on the levels of the half of the atoms that lie furthest from the defect. The atoms described are any hydroxyl's O, the nearest metal to any H on metal and, where electrons are trapped, the nearby metal or pair of metals whose spheres gain most s electrons in r²SCAN. Beside an H, those must also match the metals that hold the electrons in our DFT code. If that leaves no O or no metal, the most changed one is added, which is that within 4 Å whose 1s level the defect moves most, up or down. In, Ga and Zn count as bonded to O within 2.65, 2.35 and 2.5 Å, and to H within 2.45, 2.2 and 2.25, and H to O within 1.3.", "film's_making": "The film is modelled by 7 cubic, periodic and stoichiometric cells of 161 atoms, with no surface and no hydrogen of their own. A learned potential cooled each from a melt, at 10 K/ps from 1,900 to 700 K, at no pressure. 1 more of this film's cells was dropped for beginning to crystallise. r²SCAN relaxed the cells to zero pressure, though a cube keeps a shear stress of about 1 GPa, and aged them: it put a vacancy (neutral, and +2) or a proton at each O, or a hydride beside each metal atom, relaxed, undid that and relaxed again, and kept any form that was over 0.04 eV lower with no O–O or metal–metal bond. A wider search can still find lower ones. A sputtered or ALD film isn't made so, and its structure may differ.", "known_errors": "An initial-state shift can have the wrong sign beside a defect: in our first 450 or so defects, r²SCAN's hole added 0.4 to 1.0 eV at a hydroxyl, and took 0.3 to 1.0 eV from a metal with trapped electrons, 0.2 ± 0.1 from a hydride's metal and 0.1 ± 0.2 from an O beside a vacancy. Beside a charged defect that was alone, with no free carriers, the shifts would be roughly 0.2 eV higher for each positive charge and lower for each negative one, which can be 100% of them, and that isn't added. The few drawn atoms leave the zero of the shifts with a hole unsure by about 0.04 eV, or 8% of a shift of 0.5 eV. In five defects' cells, a cutoff of 600 eV or four k-points moved r²SCAN's shifts by at most 0.01 eV, or 2% of their mean size. Between gases, such shifts were within about 5% of those of PySCF with all electrons, though each metal had only two or three gases. No larger cell was tried, and no second code has repeated a film.", "lab_check": "Against hydroxyls' measured O 1s shifts in eight crystalline hydroxides and oxyhydroxides, r²SCAN's were 14% (0.16 eV) off on average, mostly too small, which passes our bar of 25%. LAK's and HSE06's were 12% off. In amorphous InGaZnO₄, ZnGa₂O₄ and ZnAl₂O₄, seven separations of O 1s from a metal's line, less the same in that metal's own oxide, were 92% (0.23 eV) off in r²SCAN, which misses that bar, though the sources themselves scatter by 0.1 to 0.3 eV. The shifts of metal–metal bonds in GaSe and InSe had the right sign and were 33% too small, but are too few for a test. No shift at a vacancy or a hydride was checked.", "series": "XPS shifts: oxygen vacancies in amorphous In–Ga–Zn oxide (In:Ga:Zn = 2:1:2)", "cell": {"name": "cell 6, site 117", "atoms_with_no_defect": "In28 Ga14 Zn28 O91", "side_Å": 12.82, "film's_density_g/cm³": 6.03}, "charge": "+2", "metals_about_the_vacant_site_in_the_perfect_film": "In2Zn", "atoms_within_4_Å_of_the_defect_or_described_below,_by_their_numbers_in_this_cell,_xyz_in_Å": "the vacant site: 0.00 0.00 0.00; In 7: 0.49 -0.98 -1.87; In 16: -0.99 1.72 1.16; O 146: -0.30 -1.66 1.87; Zn 66: 2.12 0.76 1.12; O 81: 1.23 0.98 -2.27; O 111: 0.78 1.59 2.21; Zn 52: -1.41 -2.48 0.43; O 97: -2.26 0.27 1.84; O 148: -0.85 2.76 -0.53; O 124: -0.39 -2.80 -1.21; O 113: 2.50 -1.12 1.40; O 103: -1.53 -0.88 -2.64; O 76: 2.33 -1.79 -1.24; O 75: 2.97 1.86 -0.18; Ga 36: 1.34 -2.45 2.16; Ga 41: -1.56 -1.01 3.03; In 18: 0.28 2.87 -2.21; O 144: -3.26 -1.75 -0.06; Ga 30: -3.81 -0.26 0.94", "atoms": [{"line": "O 1s of atom 111", "is": "the most changed O within 4 Å", "neighbours_(and_how_many_O_each_metal_has)": "Ga at 1.88 Å (4 O), Zn at 1.92 Å (3 O), In at 2.06 Å (4 O)", "from_the_defect_Å": 2.83, "in_the_perfect_film": "Ga at 1.81 Å (4 O), Zn at 2.00 Å (4 O), In at 2.11 Å (5 O)", "moved_from_there_Å": 0.06, "initial-state_shift_in_r²SCAN_eV": 0.73, "of_which_the_change_from_the_perfect_film_eV": 1.12, "shift_with_the_hole_eV": {"r²SCAN": 0.88, "LAK": 0.9, "HSE06": 0.94}}, {"line": "Zn 2p of atom 66", "is": "the most changed metal within 4 Å", "neighbours": "O at 1.90, 1.92 and 1.94 Å; nearest metal Zn at 2.77 Å", "from_the_defect_Å": 2.52, "in_the_perfect_film": "O at 1.96, 1.97, 2.00 and 2.00 Å; nearest metal In at 2.90 Å", "moved_from_there_Å": 0.54, "initial-state_shift_in_r²SCAN_eV": 1.18, "of_which_the_change_from_the_perfect_film_eV": 1.35, "shift_with_the_hole_eV": {"r²SCAN": 1.17, "LAK": 1.19, "HSE06": 1.25}}], "other_atoms_within_4_Å": {"columns": "the atom (and its neighbours), its distance from the defect in Å, its initial-state shift in r²SCAN, and the change in that from the perfect film, in eV", "rows": ["In 7 (5 O, was 6 O) 2.17 0.42 0.99", "In 16 (4 O, was 5 O) 2.30 0.33 1.06", "O 146 (Ga2Zn) 2.52 0.78 0.48", "O 81 (In3Zn) 2.77 0.72 0.57", "Zn 52 (4 O) 2.88 0.27 0.28", "O 97 (InGa2) 2.92 0.69 0.40", "O 148 (In2Zn) 2.94 -0.05 0.66", "O 124 (In3Zn) 3.07 0.58 0.54", "O 113 (Ga2Zn2) 3.08 0.78 0.31", "O 103 (In3Zn) 3.17 0.28 0.38", "O 76 (InGaZn, was In2GaZn) 3.19 -0.14 0.34", "O 75 (GaZn2) 3.50 0.37 0.33", "Ga 36 (4 O) 3.54 0.40 0.21", "Ga 41 (4 O) 3.55 0.33 0.16", "In 18 (5 O, was 4 O) 3.63 -0.12 0.20", "O 144 (InGaZn2) 3.70 0.42 0.13", "Ga 30 (4 O) 3.94 0.03 0.12"]}, "initial-state_shifts_in_r²SCAN_of_the_cell's_90_O": {"mean_change_from_the_perfect_film_of_the_11_within_4_Å_eV": 0.48, "greatest_eV": {"here": 0.78, "at_the_same_sites_in_the_perfect_film": 0.73}, "number_over_+0.8_eV": {"here": 0, "at_the_same_sites_in_the_perfect_film": 0}}, "rough_addition_to_the_shifts_beside_the_defect_if_it_were_alone,_with_no_background_or_free_carriers,_as_a_point_charge_in_the_film's_calculated_static_permittivity_eV": 0.4, "mean_seconds_for_one_hole_on_16_vCPUs,_with_the_last_two_starting_from_r²SCAN's_orbitals": {"the start in PBEsol": 302, "r²SCAN": 508, "LAK": 707, "HSE06": 3171}, "run_times": ["r²SCAN ground state, with core levels and field gradients, in VASP, 2 runs (160 to 161 atoms): 481 to 558 s each on 16 vCPUs (AMD EPYC, Intel Xeon).", "single points with a core hole in r²SCAN, then LAK, then HSE06, in VASP, 2 runs (160 atoms): 3,972 to 5,408 s each on 16 vCPUs (AMD EPYC).", "LAK ground state, with core levels and field gradients, in VASP (160 atoms): 779 s on 16 vCPUs (AMD EPYC).", "HSE06 ground state, with core levels and field gradients, in VASP (160 atoms): 2,865 s on 16 vCPUs (AMD EPYC)."]}